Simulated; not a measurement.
{"formula": "Pt3AuB", "space_group": "C2/m", "property": "electric field gradients and quadrupole couplings", "method": {"name": "r²SCAN", "program": "dft", "known_error": "These runs use's own PAW data, which differ from the ground state's."}, "notes": ["The gradients are for atoms at rest. Vzz is the tensor's principal value of largest size. A coupling is the size of eQVzz/h, for the isotope's tabulated quadrupole moment Q (Stone, IAEA, INDC(NDS)-0833, 2021). A site's number counts its element's sites in the structure's order.", "Spin–orbit coupling is left out, which can move the gradients at and beside Pt and Au. In our tests it moved some heavy elements' by next to nothing, and Bi's in Bi₂Se₃ by over half."], "caution": "Some of these results are doubtful; see the notes after them.", "structure": {"cell": {"a": 5.595, "b": 9.791, "c": 5.509, "beta": 104.45}, "sites": [["Pt", "4i", 0.0617, 0, 0.2673], ["Pt", "8j", 0.1845, 0.2499, 0.7337], ["Au", "4i", 0.4361, 0, 0.736], ["B", "4g", 0, 0.1645, 0]], "relaxed_in": "r²SCAN", "starting_structure": "a calculated one from the Alexandria database"}, "values": {"sites": {"Pt1": {"Vzz_1e21_V_per_m2": 4.1, "asymmetry": 0.22}, "Pt2": {"Vzz_1e21_V_per_m2": -6.1, "asymmetry": 0.43}, "Au": {"Vzz_1e21_V_per_m2": 11.8, "asymmetry": 0.39, "Vzz_axis": "towards a neighbouring Au", "isotope": "197Au", "quadrupole_coupling_size_MHz": 156, "highest_NQR_line_MHz": 80.2}, "B": {"Vzz_1e21_V_per_m2": -0.36, "asymmetry": 0.39, "isotope": "11B", "quadrupole_coupling_size_MHz": 0.353, "highest_NQR_line_MHz": 0.181}}}, "ground_state": {"method": "r²SCAN", "program": "dft", "energy_above_hull_meV_per_atom": 0, "magnetic_order": "none"}, "notes_on_the_results": {"notes": ["By Löwdin's projections in the DFT code, Au's d orbitals hold 9.72 electrons, and dxy + dx²−y² − (dxz + dyz)/2 − dz² is −0.05, with z along the axis of Vzz. These counts move charge from anions to cations, so they compare only between sites with like neighbours, and to about 0.03 electron. A positive imbalance makes Vzz more positive, but uneven p orbitals, which aren't counted, often outweigh it.", "The gradient at Pt1 and Pt2 is what is left of large parts that cancel.", "The gradient at Au is less sure than the known error says. Those of linear gold(I) were 11 to 38% too small, and those of square-planar gold(III) up to 1.9 mm/s off, most of all where the measured one is near zero.", "At Pt1, Pt2 and B, a coarser mesh of k-points may change the gradient by up to a quarter, or by 0.04 × 10²¹ V/m² where it is small.", "We haven't compared a gradient at Pt1 and Pt2 with measurement, so the known error doesn't cover it."]}, "run_times": {"this_property": ["r²SCAN single point with electric field gradients (10 atoms, 2,880 k-points): 1.8 min on 16 vCPUs (Intel Xeon).", "r²SCAN single point with electric field gradients on a coarser k-mesh as a check (10 atoms, 1,440 k-points): 2.0 min on 4 vCPUs (Intel Xeon).", "r²SCAN single point (10 atoms, 600 k-points): 22 s on 16 vCPUs (Intel Xeon).", "Together these used 43 vCPU-minutes."]}}